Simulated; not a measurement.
{"formula": "Mn4TiS8", "space_group": "R-3m", "property": "band gap", "method": {"name": "HSE06, without phonons or spin–orbit coupling", "program": "dft", "known_error": "In our tests HSE06 and r²SCAN disagreed on which magnets are half-metals, as on Co₂MnSi and Co₂FeSi, and we have no test of one spin's gap against measurement."}, "notes": ["HSE06 exaggerates a metal's splitting of the spins, and can make a half-metal of one that really has no such gap, or no moments.", "The calculation keeps the crystal's symmetry, so it could miss a gap that needs orbitals or charges to order, or atoms to pair.", "The remaining notes are on the crystal's structure and ground state.", "Without a U, r²SCAN can turn an insulating sulfide or selenide with moments into a metal, as r²SCAN did GaV₄S₈ in our tests, though most such metals had no gap in HSE06 either.", "r²SCAN can give a metal moments that are too large, or that the real one lacks, and can choose the wrong order."], "caution": "The crystal's structure or ground state is in some doubt; see the notes after the results.", "structure": {"cell": {"a": 6.988, "c": 17.176}, "sites": [["Mn", "3a", 0, 0, 0], ["Mn", "9e", 0.5, 0, 0], ["Ti", "3b", 0, 0, 0.5], ["S", "6c", 0, 0, 0.2582], ["S", "18h", 0.1601, 0.8399, 0.5858]], "relaxed_in": "r²SCAN", "starting_structure": "a calculated one from the Alexandria database"}, "values": {"band_gap_eV": 0.0, "gap_of_one_spin_eV": 1.66}, "ground_state": {"method": "r²SCAN", "program": "dft", "energy_above_hull_meV_per_atom": 71, "band_gap_eV": 0.0, "magnetic_order": "ferrimagnetic", "kind_of_order_is_decided_in_this_method": false}, "notes_on_the_results": {"notes": ["It is a half-metal in HSE06: the minority spin has a gap of 1.66 eV, with the Fermi level about 0.9 eV above the gap's lower edge.", "In r²SCAN it is a half-metal too.", "The remaining notes are on the crystal's structure and ground state.", "The magnetic order is undecided, since the lowest states are too close to rank with confidence.", "The Mn and Ti ions lie on a symmetry axis and, by a rough count from the net moment, may have their d level partly filled, and only parallel spins, which gained nothing by it, were started from a Jahn–Teller distortion that alternates from ion to ion. So r²SCAN could have missed a gap that needs such a distortion, or an order of the orbitals or charges."]}, "run_times": {"this_property": ["HSE06 single point with band energies, 2 runs (13 atoms, 4×4×4 k-mesh, bands at 3 k-points, spin-polarised): 74 to 82 s each on 16 vCPUs (AMD EPYC).", "PBEsol+U single point, 6 runs (13 atoms, 16 k-points, spin-polarised): 6 to 9 s each on 4 vCPUs (AMD EPYC), summing to 41 s.", "PBEsol+U search for the lowest filling of the orbitals (13 atoms, 16 k-points, spin-polarised, light settings): 45 s on 4 vCPUs (AMD EPYC).", "Together these used 47 vCPU-minutes."]}}